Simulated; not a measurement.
{"series": "A free film of tetragonal (P4₂/nmc) ZrO2 with (101) faces, 6 layers of cations thick, at its crystal's own lattice, with both faces ended alike, doped with 1 × (2 Al for Zr and 1 O vacancy) in the cell", "what_changes": "the ending", "about": "These values are gathered from the members' own records, and the series may have further members that aren't given here. A pair of members is compared in the methods that have both. The methods disagree on it if two put it in opposite orders, each by more than any stated margin, and it's otherwise too close to tell if one is within that margin. Signs are counted likewise. A percentage is null where the mean size is within the margin. Agreement between methods doesn't show that they're right.", "quantities": [{"quantity": "the segregation energy from the middle to the top layer, in eV for each atom of the first-named dopant", "methods_and_checks": ["Single points, in VASP unless another code is named, on r²SCAN+rVV10 structures that the learned potential PET-MAD searched, at 0 K with static nuclei. One-shot HSE06 is HSE06's energy and levels on r²SCAN+rVV10's orbitals, without self-consistency. Each member is in the lowest form that was found to keep its phase and its dopants' depth, and their sites in those needn't be alike. r²SCAN+rVV10's segregation energies, against 4 estimated from annealed surfaces (Y in ZrO2 and Al2O3, Ca in MgO and Mg in Al2O3): 143% off on average (our mark is 50%), and 3 are too large in size; 4 of 4 have the right sign. This missed our marks. Their trends across dopants, and the solution energies, are unchecked. A search with twice the effort, from another seed, found a lower form, by over 0.05 eV a cell, in 3 of 35 of the dopants' depths that keep their phase. The largest gain was 1.05 eV a cell, or 70% of their mean solution energy."], "members": [{"member": "bare", "note": "Its record lists doubts.", "r²SCAN+rVV10": -0.67, "r²SCAN": -0.663, "PBEsol": -0.548, "LDA": -0.507, "one-shot HSE06": -0.677}, {"member": "2 × (H2O taken up) on each face", "note": "Its record lists doubts.", "r²SCAN+rVV10": -0.996, "r²SCAN": -0.942, "PBEsol": -0.921, "LDA": -1.066, "one-shot HSE06": -0.944}], "agreement": {"margin": 0.03, "all methods": {"on_each_member's_sign": {"agree": 2, "disagree": 0}, "on_each_pair's_order": {"agree": 1, "disagree": 0}}, "r²SCAN against r²SCAN+rVV10": {"on_each_member's_sign": {"agree": 2, "disagree": 0}, "on_each_pair's_order": {"agree": 1, "disagree": 0}, "mean_difference": 0.0305, "mean_absolute_difference_as_percent_of_the_mean_size": 3.7, "mean_absolute_difference_in_changes_between_members_as_percent_of_their_mean_size": 14.4}, "PBEsol against r²SCAN+rVV10": {"on_each_member's_sign": {"agree": 2, "disagree": 0}, "on_each_pair's_order": {"agree": 1, "disagree": 0}, "mean_difference": 0.0985, "mean_absolute_difference_as_percent_of_the_mean_size": 11.8, "mean_absolute_difference_in_changes_between_members_as_percent_of_their_mean_size": 14.4}, "LDA against r²SCAN+rVV10": {"on_each_member's_sign": {"agree": 2, "disagree": 0}, "on_each_pair's_order": {"agree": 1, "disagree": 0}, "mean_difference": 0.0465, "mean_absolute_difference_as_percent_of_the_mean_size": 14.0, "mean_absolute_difference_in_changes_between_members_as_percent_of_their_mean_size": 71.5}, "one-shot HSE06 against r²SCAN+rVV10": {"on_each_member's_sign": {"agree": 2, "disagree": 0}, "on_each_pair's_order": {"agree": 1, "disagree": 0}, "mean_difference": 0.0225, "mean_absolute_difference_as_percent_of_the_mean_size": 3.5, "mean_absolute_difference_in_changes_between_members_as_percent_of_their_mean_size": 18.1}}}, {"quantity": "the segregation energy from the middle to the second layer, in eV for each atom of the first-named dopant", "methods_and_checks": ["Single points, in VASP unless another code is named, on r²SCAN+rVV10 structures that the learned potential PET-MAD searched, at 0 K with static nuclei. One-shot HSE06 is HSE06's energy and levels on r²SCAN+rVV10's orbitals, without self-consistency. Each member is in the lowest form that was found to keep its phase and its dopants' depth, and their sites in those needn't be alike. r²SCAN+rVV10's segregation energies, against 4 estimated from annealed surfaces (Y in ZrO2 and Al2O3, Ca in MgO and Mg in Al2O3): 143% off on average (our mark is 50%), and 3 are too large in size; 4 of 4 have the right sign. This missed our marks. Their trends across dopants, and the solution energies, are unchecked. A search with twice the effort, from another seed, found a lower form, by over 0.05 eV a cell, in 3 of 35 of the dopants' depths that keep their phase. The largest gain was 1.05 eV a cell, or 70% of their mean solution energy."], "members": [{"member": "bare", "note": "Its record lists doubts.", "r²SCAN+rVV10": -0.531, "r²SCAN": -0.534, "PBEsol": -0.504, "LDA": -0.468, "one-shot HSE06": -0.567}, {"member": "2 × (H2O taken up) on each face", "note": "Its record lists doubts.", "r²SCAN+rVV10": -0.404, "r²SCAN": -0.366, "PBEsol": -0.369, "LDA": -0.472, "one-shot HSE06": -0.346}], "agreement": {"margin": 0.03, "all methods": {"on_each_member's_sign": {"agree": 2, "disagree": 0}, "on_each_pair's_order": {"agree": 0, "disagree": 0, "too_close_to_tell": 1}}, "r²SCAN against r²SCAN+rVV10": {"on_each_member's_sign": {"agree": 2, "disagree": 0}, "on_each_pair's_order": {"agree": 1, "disagree": 0}, "mean_difference": 0.0175, "mean_absolute_difference_as_percent_of_the_mean_size": 4.4, "mean_absolute_difference_in_changes_between_members_as_percent_of_their_mean_size": 32.3}, "PBEsol against r²SCAN+rVV10": {"on_each_member's_sign": {"agree": 2, "disagree": 0}, "on_each_pair's_order": {"agree": 1, "disagree": 0}, "mean_difference": 0.031, "mean_absolute_difference_as_percent_of_the_mean_size": 6.6, "mean_absolute_difference_in_changes_between_members_as_percent_of_their_mean_size": 6.3}, "LDA against r²SCAN+rVV10": {"on_each_member's_sign": {"agree": 2, "disagree": 0}, "on_each_pair's_order": {"agree": 0, "disagree": 0, "too_close_to_tell": 1}, "mean_difference": -0.0025, "mean_absolute_difference_as_percent_of_the_mean_size": 14.0, "mean_absolute_difference_in_changes_between_members_as_percent_of_their_mean_size": 103.1}, "one-shot HSE06 against r²SCAN+rVV10": {"on_each_member's_sign": {"agree": 2, "disagree": 0}, "on_each_pair's_order": {"agree": 1, "disagree": 0}, "mean_difference": 0.011, "mean_absolute_difference_as_percent_of_the_mean_size": 10.1, "mean_absolute_difference_in_changes_between_members_as_percent_of_their_mean_size": 74.0}}}, {"quantity": "the segregation energy from the second to the top layer, in eV for each atom of the first-named dopant", "methods_and_checks": ["Single points, in VASP unless another code is named, on r²SCAN+rVV10 structures that the learned potential PET-MAD searched, at 0 K with static nuclei. One-shot HSE06 is HSE06's energy and levels on r²SCAN+rVV10's orbitals, without self-consistency. Each member is in the lowest form that was found to keep its phase and its dopants' depth, and their sites in those needn't be alike. r²SCAN+rVV10's segregation energies, against 4 estimated from annealed surfaces (Y in ZrO2 and Al2O3, Ca in MgO and Mg in Al2O3): 143% off on average (our mark is 50%), and 3 are too large in size; 4 of 4 have the right sign. This missed our marks. Their trends across dopants, and the solution energies, are unchecked. A search with twice the effort, from another seed, found a lower form, by over 0.05 eV a cell, in 3 of 35 of the dopants' depths that keep their phase. The largest gain was 1.05 eV a cell, or 70% of their mean solution energy."], "members": [{"member": "bare", "note": "Its record lists doubts.", "r²SCAN+rVV10": -0.139, "r²SCAN": -0.13, "PBEsol": -0.045, "LDA": -0.039, "one-shot HSE06": -0.11}, {"member": "2 × (H2O taken up) on each face", "note": "Its record lists doubts.", "r²SCAN+rVV10": -0.592, "r²SCAN": -0.576, "PBEsol": -0.551, "LDA": -0.594, "one-shot HSE06": -0.598}], "agreement": {"margin": 0.03, "all methods": {"on_each_member's_sign": {"agree": 2, "disagree": 0}, "on_each_pair's_order": {"agree": 1, "disagree": 0}}, "r²SCAN against r²SCAN+rVV10": {"on_each_member's_sign": {"agree": 2, "disagree": 0}, "on_each_pair's_order": {"agree": 1, "disagree": 0}, "mean_difference": 0.0125, "mean_absolute_difference_as_percent_of_the_mean_size": 3.4, "mean_absolute_difference_in_changes_between_members_as_percent_of_their_mean_size": 1.5}, "PBEsol against r²SCAN+rVV10": {"on_each_member's_sign": {"agree": 2, "disagree": 0}, "on_each_pair's_order": {"agree": 1, "disagree": 0}, "mean_difference": 0.0675, "mean_absolute_difference_as_percent_of_the_mean_size": 18.5, "mean_absolute_difference_in_changes_between_members_as_percent_of_their_mean_size": 11.7}, "LDA against r²SCAN+rVV10": {"on_each_member's_sign": {"agree": 2, "disagree": 0}, "on_each_pair's_order": {"agree": 1, "disagree": 0}, "mean_difference": 0.049, "mean_absolute_difference_as_percent_of_the_mean_size": 14.0, "mean_absolute_difference_in_changes_between_members_as_percent_of_their_mean_size": 22.5}, "one-shot HSE06 against r²SCAN+rVV10": {"on_each_member's_sign": {"agree": 2, "disagree": 0}, "on_each_pair's_order": {"agree": 1, "disagree": 0}, "mean_difference": 0.0115, "mean_absolute_difference_as_percent_of_the_mean_size": 4.8, "mean_absolute_difference_in_changes_between_members_as_percent_of_their_mean_size": 7.7}}}, {"quantity": "the solution energy in the middle, against the dopants' and the host's own compounds, in eV for each atom of the first-named dopant", "methods_and_checks": ["Single points, in VASP unless another code is named, on r²SCAN+rVV10 structures that the learned potential PET-MAD searched, at 0 K with static nuclei. One-shot HSE06 is HSE06's energy and levels on r²SCAN+rVV10's orbitals, without self-consistency. Each member is in the lowest form that was found to keep its phase and its dopants' depth, and their sites in those needn't be alike. r²SCAN+rVV10's segregation energies, against 4 estimated from annealed surfaces (Y in ZrO2 and Al2O3, Ca in MgO and Mg in Al2O3): 143% off on average (our mark is 50%), and 3 are too large in size; 4 of 4 have the right sign. This missed our marks. Their trends across dopants, and the solution energies, are unchecked. A search with twice the effort, from another seed, found a lower form, by over 0.05 eV a cell, in 3 of 35 of the dopants' depths that keep their phase. The largest gain was 1.05 eV a cell, or 70% of their mean solution energy."], "members": [{"member": "bare", "note": "Its record lists doubts.", "r²SCAN+rVV10": 1.32, "r²SCAN": 1.221, "PBEsol": 1.141, "LDA": 1.279, "one-shot HSE06": 1.156}, {"member": "2 × (H2O taken up) on each face", "note": "Its record lists doubts.", "r²SCAN+rVV10": 1.281, "r²SCAN": 1.214, "PBEsol": 1.079, "LDA": 1.179, "one-shot HSE06": 1.138}], "agreement": {"margin": 0.03, "all methods": {"on_each_member's_sign": {"agree": 2, "disagree": 0}, "on_each_pair's_order": {"agree": 0, "disagree": 0, "too_close_to_tell": 1}}, "r²SCAN against r²SCAN+rVV10": {"on_each_member's_sign": {"agree": 2, "disagree": 0}, "on_each_pair's_order": {"agree": 0, "disagree": 0, "too_close_to_tell": 1}, "mean_difference": -0.083, "mean_absolute_difference_as_percent_of_the_mean_size": 6.4, "mean_absolute_difference_in_changes_between_members_as_percent_of_their_mean_size": 82.1}, "PBEsol against r²SCAN+rVV10": {"on_each_member's_sign": {"agree": 2, "disagree": 0}, "on_each_pair's_order": {"agree": 1, "disagree": 0}, "mean_difference": -0.191, "mean_absolute_difference_as_percent_of_the_mean_size": 14.6, "mean_absolute_difference_in_changes_between_members_as_percent_of_their_mean_size": 59.0}, "LDA against r²SCAN+rVV10": {"on_each_member's_sign": {"agree": 2, "disagree": 0}, "on_each_pair's_order": {"agree": 1, "disagree": 0}, "mean_difference": -0.0715, "mean_absolute_difference_as_percent_of_the_mean_size": 5.5, "mean_absolute_difference_in_changes_between_members_as_percent_of_their_mean_size": 156.4}, "one-shot HSE06 against r²SCAN+rVV10": {"on_each_member's_sign": {"agree": 2, "disagree": 0}, "on_each_pair's_order": {"agree": 0, "disagree": 0, "too_close_to_tell": 1}, "mean_difference": -0.154, "mean_absolute_difference_as_percent_of_the_mean_size": 11.8, "mean_absolute_difference_in_changes_between_members_as_percent_of_their_mean_size": 53.8}}}, {"quantity": "the solution energy in the top layer, against the dopants' and the host's own compounds, in eV for each atom of the first-named dopant", "methods_and_checks": ["Single points, in VASP unless another code is named, on r²SCAN+rVV10 structures that the learned potential PET-MAD searched, at 0 K with static nuclei. One-shot HSE06 is HSE06's energy and levels on r²SCAN+rVV10's orbitals, without self-consistency. Each member is in the lowest form that was found to keep its phase and its dopants' depth, and their sites in those needn't be alike. r²SCAN+rVV10's segregation energies, against 4 estimated from annealed surfaces (Y in ZrO2 and Al2O3, Ca in MgO and Mg in Al2O3): 143% off on average (our mark is 50%), and 3 are too large in size; 4 of 4 have the right sign. This missed our marks. Their trends across dopants, and the solution energies, are unchecked. A search with twice the effort, from another seed, found a lower form, by over 0.05 eV a cell, in 3 of 35 of the dopants' depths that keep their phase. The largest gain was 1.05 eV a cell, or 70% of their mean solution energy."], "members": [{"member": "bare", "note": "Its record lists doubts.", "r²SCAN+rVV10": 0.65, "r²SCAN": 0.558, "PBEsol": 0.593, "LDA": 0.772, "one-shot HSE06": 0.479}, {"member": "2 × (H2O taken up) on each face", "note": "Its record lists doubts.", "r²SCAN+rVV10": 0.285, "r²SCAN": 0.272, "PBEsol": 0.158, "LDA": 0.112, "one-shot HSE06": 0.195}], "agreement": {"margin": 0.03, "all methods": {"on_each_member's_sign": {"agree": 2, "disagree": 0}, "on_each_pair's_order": {"agree": 1, "disagree": 0}}, "r²SCAN against r²SCAN+rVV10": {"on_each_member's_sign": {"agree": 2, "disagree": 0}, "on_each_pair's_order": {"agree": 1, "disagree": 0}, "mean_difference": -0.0525, "mean_absolute_difference_as_percent_of_the_mean_size": 11.2, "mean_absolute_difference_in_changes_between_members_as_percent_of_their_mean_size": 21.6}, "PBEsol against r²SCAN+rVV10": {"on_each_member's_sign": {"agree": 2, "disagree": 0}, "on_each_pair's_order": {"agree": 1, "disagree": 0}, "mean_difference": -0.092, "mean_absolute_difference_as_percent_of_the_mean_size": 19.7, "mean_absolute_difference_in_changes_between_members_as_percent_of_their_mean_size": 19.2}, "LDA against r²SCAN+rVV10": {"on_each_member's_sign": {"agree": 2, "disagree": 0}, "on_each_pair's_order": {"agree": 1, "disagree": 0}, "mean_difference": -0.0255, "mean_absolute_difference_as_percent_of_the_mean_size": 31.6, "mean_absolute_difference_in_changes_between_members_as_percent_of_their_mean_size": 80.8}, "one-shot HSE06 against r²SCAN+rVV10": {"on_each_member's_sign": {"agree": 2, "disagree": 0}, "on_each_pair's_order": {"agree": 1, "disagree": 0}, "mean_difference": -0.131, "mean_absolute_difference_as_percent_of_the_mean_size": 27.9, "mean_absolute_difference_in_changes_between_members_as_percent_of_their_mean_size": 22.2}}}, {"quantity": "the change in the top's vacuum level over the bottom's, with the dopants in the top layer, in eV", "methods_and_checks": [{"for": ["bare"], "about": "Single points, in VASP unless another code is named, on r²SCAN+rVV10 structures that the learned potential PET-MAD searched, at 0 K with static nuclei. One-shot HSE06 is HSE06's energy and levels on r²SCAN+rVV10's orbitals, without self-consistency. Each member is in the lowest form that was found to keep its phase and its dopants' depth, and their sites in those needn't be alike. It hasn't been checked against measurements. A search with twice the effort, from another seed, found a lower form, by over 0.05 eV a cell, in 3 of 35 of the dopants' depths that keep their phase. The largest gain was 1.05 eV a cell, or 70% of their mean solution energy. A doped film often has several nearly tied forms, and which is lowest can change the vacuum's step by 1 eV, or as much as its whole size."}, {"for": ["2 × (H2O taken up) on each face"], "about": "Single points, in VASP unless another code is named, on r²SCAN+rVV10 structures that the learned potential PET-MAD searched, at 0 K with static nuclei. One-shot HSE06 is HSE06's energy and levels on r²SCAN+rVV10's orbitals, without self-consistency. Each member is in the lowest form that was found to keep its phase and its dopants' depth, and their sites in those needn't be alike. It hasn't been checked against measurements. A search with twice the effort, from another seed, found a lower form, by over 0.05 eV a cell, in 3 of 35 of the dopants' depths that keep their phase. The largest gain was 1.05 eV a cell, or 70% of their mean solution energy. With hydrogen on the faces, the levels depend on which of several nearly tied arrangements is lowest. In 33 of our first 94 watered films with several forms, those within 0.1 eV of each other differed by over 0.5 eV in the vacuum's step, and by up to 1.9 eV, or 30% of an ionisation energy. A doped film often has several nearly tied forms, and which is lowest can change the vacuum's step by 1 eV, or as much as its whole size."}], "members": [{"member": "bare", "note": "Its record lists doubts.", "r²SCAN+rVV10": 0.08, "r²SCAN": 0.08, "PBEsol": 0.06, "LDA": 0.06}, {"member": "2 × (H2O taken up) on each face", "note": "Its record lists doubts.", "r²SCAN+rVV10": 0.22, "r²SCAN": 0.22, "PBEsol": 0.25, "LDA": 0.27}], "agreement": {"margin": 0.05, "all methods": {"on_each_member's_sign": {"agree": 2, "disagree": 0}, "on_each_pair's_order": {"agree": 1, "disagree": 0}}, "r²SCAN against r²SCAN+rVV10": {"on_each_member's_sign": {"agree": 2, "disagree": 0}, "on_each_pair's_order": {"agree": 1, "disagree": 0}, "mean_difference": 0.0, "mean_absolute_difference_as_percent_of_the_mean_size": 0.0, "mean_absolute_difference_in_changes_between_members_as_percent_of_their_mean_size": 0.0}, "PBEsol against r²SCAN+rVV10": {"on_each_member's_sign": {"agree": 2, "disagree": 0}, "on_each_pair's_order": {"agree": 1, "disagree": 0}, "mean_difference": 0.005, "mean_absolute_difference_as_percent_of_the_mean_size": 16.7, "mean_absolute_difference_in_changes_between_members_as_percent_of_their_mean_size": 35.7}, "LDA against r²SCAN+rVV10": {"on_each_member's_sign": {"agree": 2, "disagree": 0}, "on_each_pair's_order": {"agree": 1, "disagree": 0}, "mean_difference": 0.015, "mean_absolute_difference_as_percent_of_the_mean_size": 23.3, "mean_absolute_difference_in_changes_between_members_as_percent_of_their_mean_size": 50.0}}}]}